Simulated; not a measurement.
{"series": "Core levels of the products of the adsorption of the hydrides of C, N, O and F on bare monoclinic ZrO₂(-111)", "what_changes": "the element", "about": "These values are gathered from the members' own records, and the series may have further members that aren't given here. A pair of members is compared in the methods that have both. The methods disagree on it if two put it in opposite orders, each by more than any stated margin, and it's otherwise too close to tell if one is within that margin. Signs are counted likewise. A percentage is null where the mean size is within the margin. Agreement between methods doesn't show that they're right.", "quantities": [{"quantity": "shift of the named atom's line from the free molecule's, in eV", "methods_and_checks": ["Plane-wave PAW DFT in VASP 6.6.1, as the difference of total energies with and without a core hole, corrected on a surface for the hole's periodic images. Each functional takes the same structure, which r²SCAN+rVV10 in our DFT code relaxed, mostly from a learned potential's proposal. Each element's binding energies are tied to one measured line, so the functionals' agreement on their size shows little, and it's their changes between members that test them. The runs have a frozen core, and on our test molecules r²SCAN's 2p shifts of Al, Si, P and S were on average 6 to 7% larger than all-electron PySCF's, by up to 0.6 eV, and some metals' were off by as large a share or more. A small shift whose initial- and final-state parts nearly cancel can be off by a larger one. A member with unlike atoms of an element gives the sort that its note names. Unless the quantity names an element, that atom can be of another element from one member to the next, as the one that binds comes first. Outside metals each face has its own zero, its vacuum level, so a change of binding energy between faces includes that of their potentials, and spectra wouldn't show it as it stands. Members can differ in their site and coverage, and their own records have the known errors."], "members": [{"member": "H2O", "note": "1s of O in OH, bonded to H, and to Zr of the surface; counted from free H2O's O bonded to 2 H; its sort is unchecked against measurements", "r²SCAN": -4.03, "HSE06": -4.06, "PBEsol": -3.94}, {"member": "HF", "note": "1s of F, bonded to Zr of the surface; counted from free HF's F bonded to H; its sort is unchecked against measurements", "r²SCAN": -5.3, "HSE06": -5.38, "PBEsol": -5.28}], "agreement": {"margin": 0.1, "all methods": {"on_each_member's_sign": {"agree": 2, "disagree": 0}, "on_each_pair's_order": {"agree": 1, "disagree": 0}}, "HSE06 against r²SCAN": {"on_each_member's_sign": {"agree": 2, "disagree": 0}, "on_each_pair's_order": {"agree": 1, "disagree": 0}, "mean_difference": -0.055, "mean_absolute_difference_as_percent_of_the_mean_size": 1.2, "mean_absolute_difference_in_changes_between_members_as_percent_of_their_mean_size": 3.9}, "PBEsol against r²SCAN": {"on_each_member's_sign": {"agree": 2, "disagree": 0}, "on_each_pair's_order": {"agree": 1, "disagree": 0}, "mean_difference": 0.055, "mean_absolute_difference_as_percent_of_the_mean_size": 1.2, "mean_absolute_difference_in_changes_between_members_as_percent_of_their_mean_size": 5.5}}}, {"quantity": "shift from the substrate's own line, of a surface atom that the species has changed, in eV", "methods_and_checks": ["Plane-wave PAW DFT in VASP 6.6.1, as the difference of total energies with and without a core hole, corrected on a surface for the hole's periodic images. Each functional takes the same structure, which r²SCAN+rVV10 in our DFT code relaxed, mostly from a learned potential's proposal. Each element's binding energies are tied to one measured line, so the functionals' agreement on their size shows little, and it's their changes between members that test them. The runs have a frozen core, and on our test molecules r²SCAN's 2p shifts of Al, Si, P and S were on average 6 to 7% larger than all-electron PySCF's, by up to 0.6 eV, and some metals' were off by as large a share or more. A small shift whose initial- and final-state parts nearly cancel can be off by a larger one. A member with unlike atoms of an element gives the sort that its note names. Unless the quantity names an element, that atom can be of another element from one member to the next, as the one that binds comes first. Outside metals each face has its own zero, its vacuum level, so a change of binding energy between faces includes that of their potentials, and spectra wouldn't show it as it stands. Members can differ in their site and coverage, and their own records have the known errors."], "members": [{"member": "H2O", "note": "3d5/2 of surface Zr bonded to 6 O, and to O of the species; its sort is unchecked against measurements", "r²SCAN": -0.16, "HSE06": -0.17, "PBEsol": -0.16}, {"member": "HF", "note": "3d5/2 of surface Zr bonded to 6 O, and to F of the species; its sort is unchecked against measurements", "r²SCAN": 0.14, "HSE06": 0.14, "PBEsol": 0.13}], "agreement": {"margin": 0.1, "all methods": {"on_each_member's_sign": {"agree": 2, "disagree": 0}, "on_each_pair's_order": {"agree": 1, "disagree": 0}}, "HSE06 against r²SCAN": {"on_each_member's_sign": {"agree": 2, "disagree": 0}, "on_each_pair's_order": {"agree": 1, "disagree": 0}, "mean_difference": -0.005, "mean_absolute_difference_as_percent_of_the_mean_size": 3.3, "mean_absolute_difference_in_changes_between_members_as_percent_of_their_mean_size": 3.3}, "PBEsol against r²SCAN": {"on_each_member's_sign": {"agree": 2, "disagree": 0}, "on_each_pair's_order": {"agree": 1, "disagree": 0}, "mean_difference": -0.005, "mean_absolute_difference_as_percent_of_the_mean_size": 3.3, "mean_absolute_difference_in_changes_between_members_as_percent_of_their_mean_size": 3.3}}}]}